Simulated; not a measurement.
{"formula": "ZrTi2Pd4P4", "space_group": "Pm", "property": "electric field gradients and quadrupole couplings", "method": {"name": "r²SCAN", "program": "dft", "known_error": "In our tests on 74 crystals, 83 quadrupole couplings of various elements lay typically 10% from the measured ones, and within 25% four times in five, though small ones can be far off."}, "notes": ["The gradients are for atoms at rest. Vzz is the tensor's principal value of largest size. A coupling is the size of eQVzz/h, for the isotope's tabulated quadrupole moment Q (Stone, IAEA, INDC(NDS)-0833, 2021). A site's number counts its element's sites in the structure's order.", "At Zr, P1, P2, P3 and P4, a coarser mesh of k-points may change the gradient by up to a quarter, or by 0.04 × 10²¹ V/m² where it is small."], "caution": "Some of these results are doubtful; see the notes after them.", "structure": {"cell": {"a": 6.299, "b": 3.743, "c": 7.376, "beta": 90.88}, "sites": [["Zr", "1a", 0, 0, 0], ["Ti", "1b", 0.0747, 0.5, 0.3684], ["Ti", "1b", 0.5709, 0.5, 0.5079], ["Pd", "1a", 0.3908, 0, 0.2465], ["Pd", "1a", 0.8948, 0, 0.6219], ["Pd", "1b", 0.191, 0.5, 0.7435], ["Pd", "1b", 0.6782, 0.5, 0.116], ["P", "1a", 0.3007, 0, 0.5581], ["P", "1a", 0.7889, 0, 0.3145], ["P", "1b", 0.2823, 0.5, 0.0666], ["P", "1b", 0.7627, 0.5, 0.7993]], "relaxed_in": "r²SCAN", "starting_structure": "a calculated one from the Open Quantum Materials Database"}, "values": {"sites": {"Zr": {"Vzz_1e21_V_per_m2": 4.09, "asymmetry": 0.78, "isotope": "91Zr", "quadrupole_coupling_size_MHz": 17.4, "highest_NQR_line_MHz": 4.78}, "Ti1": {"Vzz_1e21_V_per_m2": -1.79, "asymmetry": 0.14, "Vzz_axis": "at 24° to its shortest bond (to P)", "isotope": "49Ti", "quadrupole_coupling_size_MHz": 10.7, "highest_NQR_line_MHz": 2.29}, "Ti2": {"Vzz_1e21_V_per_m2": -2.17, "asymmetry": 0.01, "Vzz_axis": "towards a neighbouring P", "isotope": "49Ti", "quadrupole_coupling_size_MHz": 12.9, "highest_NQR_line_MHz": 2.77}, "Pd1": {"Vzz_1e21_V_per_m2": null}, "Pd2": {"Vzz_1e21_V_per_m2": null}, "Pd3": {"Vzz_1e21_V_per_m2": null}, "Pd4": {"Vzz_1e21_V_per_m2": null}, "P1": {"Vzz_1e21_V_per_m2": 3.84, "asymmetry": 0.05}, "P2": {"Vzz_1e21_V_per_m2": 1.9, "asymmetry": 0.87}, "P3": {"Vzz_1e21_V_per_m2": -1.32, "asymmetry": 0.44}, "P4": {"Vzz_1e21_V_per_m2": -5.77, "asymmetry": 0.87}}}, "ground_state": {"method": "r²SCAN", "program": "dft", "energy_above_hull_meV_per_atom": 31, "magnetic_order": "none"}, "notes_on_the_results": {"notes": ["In 10²¹ V/m², Vzz comes out as +1.9 (asymmetry 0.79) at Pd1, +2.22 (asymmetry 0.12) at Pd2, −3.65 (asymmetry 0.18) at Pd3 and −4.21 (asymmetry 0.31) at Pd4. That isn't given as a value, since it's what is left of large parts that cancel, on which our codes have disagreed.", "Where the asymmetry is near 1, Vzz's sign and axis say little."]}, "run_times": {"this_property": ["r²SCAN single point with electric field gradients, 2 runs (11 atoms): 21 s (500 k-points) and 38 s (1,080 k-points) on 16 vCPUs (AMD EPYC)."]}}